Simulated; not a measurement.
{"material": "amorphous Al₁O₀.₃₃N₀.₇₈ on monolayer MoSe₂", "family": "amorphous insulators on monolayer channels", "design": {"channel": "MoSe2", "host": "Al", "guest": null, "share": 0.1, "nitrogen": 0.7}, "what": "one periodic stack of amorphous Al₁O₀.₃₃N₀.₇₈ and monolayer MoSe₂, with two interfaces", "formula": "Al78Mo12H8N62O28Se24", "method": "A stack is periodic, with one perfect trigonal prismatic sheet of 12 formula units between the two faces of a film of the insulator. The film was melted and quenched alone by the learned potential PET-MAD, with every mass set to 25 u, and four hydrogens on each face, which extra anions balance (two H₂O in an oxide). Restraints kept it within 21 Å, the anions apart, and each hydrogen on an anion near its face. That potential, with D3's dispersion, laid the sheet on the film and set the stack's height. Then r²SCAN+rVV10 relaxed its atoms for up to about eight steps at Γ, and r²SCAN at one other k-point lined up the sheet and the film's middle by the potentials at their atoms. The insulator's edges are medians over 6 cells of the glass alone, which PET-MAD quenched and r²SCAN relaxed. They are from PBE0 with 1/ε∞ of exact exchange, in one snapshot of PET-MAD's zero-point and 300 K vibrations. The sheet is cut from the 2H crystal, as r²SCAN+rVV10 relaxes that. Its edges are the free sheet's in HSE06, each moved as spin–orbit coupling moves r²SCAN's. The code is our DFT code, but for the crystal, the spin–orbit shifts and the glass's ε∞, which are VASP's.", "check_against_measurements": {"summary": "This method failed its check, against 20 barriers for holes by photoemission on MoS₂ and WS₂ of one or more layers. A change of insulator was 1.31 eV off (root mean square), where 0.5 was allowed and predicting no change gives 1.28. The values were 1.0 eV off, and the worst, one each of TiO₂ and ZnO, 2.5 eV. Three changes of channel on silica were 0.95 eV off, against 0.57. Six conduction edges by internal photoemission were from 0.4 eV too low to 1.4 eV too high. These figures are from before hydrogen was tethered to the anions in the melt. The channel's gap, which the barrier for electrons subtracts, is unchecked, as are the density, the permittivity and the bonds.", "properties": {}}, "caveats": ["The barriers rest on the dipoles of the film's faces, which the potential and the assumed amount of hydrogen set, and the standard errors leave that out. The potential feels no long-range field, and nothing keeps a film unpolarised. So a stack's barriers are for the film's middle, between faces whose own can differ by 2 eV. An insulator that is grown on a sheet may meet it quite differently, and its screening of the sheet's gap isn't included.", "A stack has a gap if r²SCAN gives it over 0.3 eV at its one k-point. The others are averaged in, and the mean is unsound if they are the majority.", "By our own rule, a cell is partly crystallised if its cations' strongest Bragg peak is over half a perfect crystal's. Glassy ones have 0.15 to 0.4 of it, and some lie between.", "The hybrid's gaps of these glasses can miss those of real films by about 2 eV either way. Silica's is 9.9 eV against a measured 8.9 (Afanas'ev and Stesmans, 2000).", "The quick quench leaves defects in some films, such as molecules of water, or silicon with under four anions."], "this_stack": {"electron_barrier_ev": 1.103, "hole_barrier_ev": 1.465, "r2scan_gap_at_one_k_point_ev": 1.572}, "mean_of_all_stacks": {"electron_barrier_ev": 1.327, "hole_barrier_ev": 1.237, "percent_with_a_gap": 93.75}, "partly_crystallised": false, "strongest_bragg_peak_of_the_cations": 0.226, "closest_pair_across_without_hydrogen": {"atoms": "Se–N", "angstrom": 2.94}, "hydrogens_on_no_anion": 0, "oxygens_with_two_or_more_hydrogens": 0, "quench_ps": 14.4, "structure_from_learned_potential": {"lattice_angstrom": [[11.46, 0.0, 0.0], [-5.73, 9.924, 0.0], [0.0, 0.0, 26.621]], "sites_fractional": [["Mo", 0.2019, 0.6632, 0.0615], ["Se", 0.8684, 0.3306, 0.9998], ["Se", 0.8685, 0.3307, 0.1242], ["Mo", 0.3703, 0.9966, 0.0604], ["Se", 0.0348, 0.6626, 0.9993], ["Se", 0.0352, 0.6642, 0.1238], ["Mo", 0.2051, 0.1637, 0.0626], ["Se", 0.868, 0.831, 0.9994], ["Se", 0.8693, 0.8301, 0.124], ["Mo", 0.3681, 0.4961, 0.062], ["Se", 0.0394, 0.1643, 0.0022], ["Se", 0.0355, 0.1649, 0.1234], ["Mo", 0.5337, 0.8292, 0.0621], ["Se", 0.2022, 0.4968, 0.9993], ["Se", 0.2023, 0.4979, 0.1242], ["Mo", 0.535, 0.3305, 0.0618], ["Se", 0.2024, 0.9972, 0.9989], ["Se", 0.2048, 0.9935, 0.122], ["Mo", 0.7019, 0.6638, 0.0618], ["Se", 0.3685, 0.33, 0.9992], ["Se", 0.3695, 0.3306, 0.1249], ["Mo", 0.8684, 0.996, 0.0626], ["Se", 0.5342, 0.663, 0.9999], ["Se", 0.5351, 0.6633, 0.1241], ["Mo", 0.7019, 0.1637, 0.0619], ["Se", 0.3687, 0.8287, 0.9988], ["Se", 0.3675, 0.8305, 0.1238], ["Mo", 0.8686, 0.4972, 0.062], ["Se", 0.5372, 0.1654, 0.999], ["Se", 0.5343, 0.1626, 0.1232], ["Mo", 0.0347, 0.8297, 0.0613], ["Se", 0.7021, 0.497, 0.9998], ["Se", 0.7018, 0.4976, 0.1241], ["Mo", 0.0363, 0.3325, 0.062], ["Se", 0.7004, 0.9954, 0.0006], ["Se", 0.7012, 0.9965, 0.1244], ["N", 0.7388, 0.6516, 0.8179], ["O", 0.8009, 0.283, 0.2597], ["Al", 0.6422, 0.9901, 0.4873], ["N", 0.0271, 0.4389, 0.5166], ["Al", 0.1927, 0.8446, 0.3257], ["N", 0.446, 0.9581, 0.6324], ["N", 0.8213, 0.0519, 0.4822], ["Al", 0.8765, 0.6338, 0.3155], ["Al", 0.7029, 0.5375, 0.5758], ["N", 0.1412, 0.92, 0.5699], ["O", 0.0903, 0.2596, 0.4703], ["Al", 0.4675, 0.8446, 0.5759], ["Al", 0.1042, 0.0353, 0.6073], ["N", 0.3476, 0.2132, 0.3516], ["N", 0.227, 0.4628, 0.7787], ["Al", 0.8363, 0.8208, 0.6496], ["N", 0.6113, 0.2426, 0.3495], ["Al", 0.0731, 0.8097, 0.6884], ["Al", 0.547, 0.7707, 0.713], ["Al", 0.7707, 0.0532, 0.6654], ["Al", 0.5617, 0.3253, 0.5308], ["N", 0.6284, 0.3027, 0.8106], ["Al", 0.2692, 0.311, 0.3191], ["O", 0.0133, 0.6501, 0.5366], ["N", 0.9549, 0.8358, 0.471], ["O", 0.9178, 0.4574, 0.6209], ["N", 0.8118, 0.2849, 0.439], ["Al", 0.6137, 0.3191, 0.7414], ["N", 0.2427, 0.3342, 0.5565], ["N", 0.285, 0.979, 0.2814], ["N", 0.5374, 0.2701, 0.255], ["Al", 0.2432, 0.8619, 0.7851], ["Al", 0.9769, 0.8926, 0.362], ["Al", 0.7068, 0.9312, 0.3165], ["O", 0.3713, 0.1434, 0.8692], ["Al", 0.9403, 0.4052, 0.3858], ["N", 0.4162, 0.408, 0.8254], ["Al", 0.7709, 0.3582, 0.6586], ["Al", 0.5206, 0.3166, 0.381], ["N", 0.7819, 0.9397, 0.6178], ["N", 0.6964, 0.5287, 0.2925], ["Al", 0.1422, 0.5341, 0.8283], ["Al", 0.2389, 0.309, 0.779], ["Al", 0.843, 0.0439, 0.5571], ["N", 0.324, 0.8485, 0.5485], ["O", 0.899, 0.0984, 0.7127], ["O", 0.5792, 0.4541, 0.7399], ["N", 0.5446, 0.4751, 0.5355], ["Al", 0.9394, 0.997, 0.4627], ["O", 0.6102, 0.1034, 0.8849], ["N", 0.4745, 0.0122, 0.4474], ["O", 0.8307, 0.0499, 0.2738], ["O", 0.394, 0.4294, 0.2801], ["Al", 0.0093, 0.2446, 0.8534], ["Al", 0.8264, 0.6863, 0.4368], ["N", 0.1004, 0.8831, 0.8151], ["N", 0.3483, 0.6632, 0.8578], ["Al", 0.4215, 0.1306, 0.4622], ["O", 0.9005, 0.9278, 0.7834], ["Al", 0.2058, 0.0952, 0.3943], ["Al", 0.4766, 0.8272, 0.8225], ["N", 0.8387, 0.7174, 0.369], ["Al", 0.0948, 0.3664, 0.5645], ["Al", 0.7847, 0.0336, 0.7691], ["Al", 0.5698, 0.5156, 0.6792], ["O", 0.0732, 0.5198, 0.7093], ["Al", 0.3888, 0.5554, 0.8155], ["O", 0.4051, 0.7128, 0.3904], ["O", 0.0703, 0.4481, 0.2666], ["Al", 0.9078, 0.7603, 0.7882], ["O", 0.6554, 0.6611, 0.4521], ["N", 0.0144, 0.9282, 0.6656], ["N", 0.3778, 0.5051, 0.4662], ["Al", 0.5579, 0.0624, 0.688], ["Al", 0.509, 0.1344, 0.8458], ["Al", 0.2045, 0.4128, 0.4363], ["Al", 0.3619, 0.8492, 0.4831], ["Al", 0.5075, 0.8958, 0.4035], ["Al", 0.6465, 0.7551, 0.601], ["N", 0.2976, 0.1409, 0.6328], ["Al", 0.9226, 0.2513, 0.4873], ["O", 0.0945, 0.1827, 0.6382], ["Al", 0.9478, 0.5403, 0.7435], ["O", 0.413, 0.9477, 0.813], ["Al", 0.9634, 0.8451, 0.5414], ["Al", 0.3303, 0.0097, 0.5843], ["Al", 0.2315, 0.6652, 0.3966], ["Al", 0.6029, 0.1051, 0.5903], ["Al", 0.4962, 0.6764, 0.4421], ["Al", 0.3014, 0.093, 0.7041], ["N", 0.4921, 0.1806, 0.7014], ["N", 0.948, 0.6953, 0.7322], ["Al", 0.1318, 0.8796, 0.4485], ["Al", 0.1658, 0.183, 0.5108], ["N", 0.6314, 0.9925, 0.5542], ["Al", 0.5322, 0.4809, 0.46], ["Al", 0.1503, 0.767, 0.5727], ["Al", 0.421, 0.1401, 0.3029], ["N", 0.6427, 0.9959, 0.363], ["N", 0.008, 0.0359, 0.5412], ["Al", 0.8106, 0.326, 0.7955], ["Al", 0.6617, 0.6283, 0.3427], ["N", 0.3628, 0.6961, 0.6876], ["N", 0.4635, 0.6747, 0.5805], ["N", 0.889, 0.1257, 0.9041], ["N", 0.1072, 0.4995, 0.4181], ["Al", 0.2686, 0.2945, 0.6243], ["Al", 0.488, 0.2512, 0.6352], ["O", 0.6445, 0.7612, 0.3205], ["O", 0.9271, 0.2229, 0.5604], ["Al", 0.4, 0.5022, 0.5388], ["N", 0.1402, 0.7288, 0.6401], ["Al", 0.9156, 0.4744, 0.5549], ["Al", 0.0824, 0.0348, 0.7981], ["O", 0.2036, 0.334, 0.3789], ["N", 0.5114, 0.704, 0.7781], ["O", 0.9653, 0.4876, 0.8053], ["Al", 0.9393, 0.2603, 0.2865], ["N", 0.196, 0.7546, 0.4511], ["Al", 0.3561, 0.5768, 0.6373], ["N", 0.0385, 0.7314, 0.2793], ["Al", 0.6781, 0.7692, 0.8117], ["Al", 0.6031, 0.4711, 0.8081], ["N", 0.6481, 0.7065, 0.6719], ["Al", 0.1102, 0.9124, 0.254], ["O", 0.205, 0.6963, 0.3348], ["Al", 0.3099, 0.8249, 0.671], ["Al", 0.0612, 0.5854, 0.2958], ["N", 0.7104, 0.1765, 0.6455], ["N", 0.1445, 0.9112, 0.3805], ["N", 0.6441, 0.4241, 0.6364], ["N", 0.1395, 0.1921, 0.8366], ["N", 0.9024, 0.247, 0.3538], ["Al", 0.7521, 0.3903, 0.4658], ["Al", 0.0568, 0.5832, 0.474], ["N", 0.5123, 0.8224, 0.4707], ["O", 0.0861, 0.4086, 0.8737], ["N", 0.746, 0.418, 0.5353], ["N", 0.7929, 0.3772, 0.7269], ["N", 0.2507, 0.9126, 0.7176], ["Al", 0.7356, 0.0769, 0.8642], ["Al", 0.5361, 0.4279, 0.2627], ["N", 0.0146, 0.0511, 0.3972], ["N", 0.5511, 0.3167, 0.456], ["Al", 0.9922, 0.0585, 0.2624], ["Al", 0.7209, 0.3633, 0.2992], ["Al", 0.0308, 0.1993, 0.3637], ["O", 0.876, 0.5577, 0.4473], ["O", 0.9863, 0.9276, 0.2983], ["N", 0.6696, 0.9188, 0.8299], ["N", 0.1879, 0.1461, 0.7409], ["N", 0.3927, 0.4442, 0.6563], ["N", 0.6361, 0.965, 0.717], ["Al", 0.0806, 0.5508, 0.6461], ["Al", 0.0433, 0.0911, 0.6955], ["Al", 0.3148, 0.2524, 0.8611], ["N", 0.0674, 0.0115, 0.2117], ["O", 0.5555, 0.4865, 0.3858], ["Al", 0.7209, 0.1748, 0.3787], ["N", 0.4907, 0.1695, 0.5663], ["N", 0.8488, 0.1895, 0.8105], ["N", 0.8018, 0.7257, 0.5835], ["O", 0.177, 0.4913, 0.6148], ["N", 0.2452, 0.0949, 0.4653], ["O", 0.2097, 0.6906, 0.7835], ["N", 0.0885, 0.2221, 0.2944], ["Al", 0.2369, 0.5917, 0.7366], ["N", 0.9003, 0.4871, 0.3317], ["H", 0.1416, 0.0857, 0.1912], ["H", 0.527, 0.2309, 0.2198], ["H", 0.739, 0.2128, 0.2376], ["H", 0.1543, 0.4528, 0.2578], ["H", 0.1083, 0.8843, 0.8535], ["H", 0.895, 0.1833, 0.9341], ["H", 0.3466, 0.6568, 0.896], ["H", 0.9028, 0.0509, 0.9176]]}, "structure_after_r2scan": {"lattice_angstrom": [[11.46, 0.0, 0.0], [-5.73, 9.924, 0.0], [0.0, 0.0, 26.621]], "sites_fractional": [["Mo", 0.2245, 0.6642, 0.0626], ["Se", 0.8901, 0.332, 0.0001], ["Se", 0.8918, 0.3313, 0.125], ["Mo", 0.3924, 0.9968, 0.062], ["Se", 0.0575, 0.6643, 0.0003], ["Se", 0.0574, 0.664, 0.1253], ["Mo", 0.2259, 0.1635, 0.0634], ["Se", 0.8909, 0.8309, 0.0001], ["Se", 0.8911, 0.8307, 0.1257], ["Mo", 0.3904, 0.4968, 0.0629], ["Se", 0.0613, 0.164, 0.0015], ["Se", 0.0571, 0.167, 0.1241], ["Mo", 0.5559, 0.8287, 0.0636], ["Se", 0.2255, 0.4987, 0.9996], ["Se", 0.2238, 0.4974, 0.1251], ["Mo", 0.5579, 0.3306, 0.0629], ["Se", 0.2247, 0.997, 0.0002], ["Se", 0.2268, 0.9953, 0.1244], ["Mo", 0.7244, 0.664, 0.0627], ["Se", 0.3908, 0.33, 0.0003], ["Se", 0.3918, 0.3311, 0.1258], ["Mo", 0.8908, 0.9965, 0.0632], ["Se", 0.5569, 0.6634, 0.0005], ["Se", 0.5574, 0.6625, 0.1257], ["Mo", 0.7244, 0.1642, 0.0628], ["Se", 0.3916, 0.8298, 0.9999], ["Se", 0.39, 0.8302, 0.1255], ["Mo", 0.8906, 0.4977, 0.0628], ["Se", 0.5585, 0.1648, 1.0], ["Se", 0.5578, 0.1632, 0.125], ["Mo", 0.0572, 0.8307, 0.0628], ["Se", 0.7239, 0.4973, 0.0003], ["Se", 0.7244, 0.4977, 0.1255], ["Mo", 0.0584, 0.3329, 0.0618], ["Se", 0.7207, 0.9938, 0.0018], ["Se", 0.724, 0.997, 0.1257], ["N", 0.7365, 0.6501, 0.8194], ["O", 0.7939, 0.2818, 0.2585], ["Al", 0.6393, 0.988, 0.4876], ["N", 0.0211, 0.4388, 0.5157], ["Al", 0.1882, 0.844, 0.3251], ["N", 0.4406, 0.958, 0.632], ["N", 0.8178, 0.0521, 0.482], ["Al", 0.8704, 0.6334, 0.3148], ["Al", 0.6975, 0.5369, 0.5758], ["N", 0.1366, 0.9207, 0.5705], ["O", 0.0851, 0.2593, 0.4703], ["Al", 0.4622, 0.8462, 0.5758], ["Al", 0.0986, 0.035, 0.6078], ["N", 0.3425, 0.2129, 0.351], ["N", 0.2254, 0.4633, 0.7787], ["Al", 0.8307, 0.8204, 0.6498], ["N", 0.6046, 0.2411, 0.3482], ["Al", 0.0685, 0.8086, 0.6889], ["Al", 0.5432, 0.771, 0.7133], ["Al", 0.7654, 0.0535, 0.6659], ["Al", 0.556, 0.3238, 0.5303], ["N", 0.6244, 0.3034, 0.8113], ["Al", 0.2636, 0.3111, 0.3183], ["O", 0.0092, 0.6502, 0.5365], ["N", 0.9501, 0.8369, 0.4704], ["O", 0.9121, 0.4585, 0.621], ["N", 0.8058, 0.2839, 0.4378], ["Al", 0.6086, 0.3183, 0.7421], ["N", 0.2373, 0.3332, 0.5568], ["N", 0.2803, 0.9794, 0.281], ["N", 0.5324, 0.2706, 0.2541], ["Al", 0.2416, 0.8617, 0.7852], ["Al", 0.9713, 0.8924, 0.361], ["Al", 0.7007, 0.931, 0.3146], ["O", 0.3674, 0.1426, 0.8695], ["Al", 0.9348, 0.4046, 0.3848], ["N", 0.4114, 0.4066, 0.8254], ["Al", 0.7654, 0.3593, 0.659], ["Al", 0.5162, 0.3178, 0.3798], ["N", 0.7764, 0.9403, 0.6184], ["N", 0.6909, 0.5285, 0.2919], ["Al", 0.1432, 0.536, 0.8289], ["Al", 0.2348, 0.3078, 0.7797], ["Al", 0.8388, 0.0449, 0.5574], ["N", 0.3192, 0.8497, 0.5476], ["O", 0.8909, 0.0943, 0.7147], ["O", 0.5754, 0.4542, 0.7405], ["N", 0.5397, 0.4742, 0.5349], ["Al", 0.9352, 0.9976, 0.4615], ["O", 0.6084, 0.106, 0.8861], ["N", 0.4648, 0.0104, 0.4449], ["O", 0.8261, 0.0505, 0.2722], ["O", 0.3884, 0.4292, 0.2793], ["Al", 0.007, 0.2465, 0.8534], ["Al", 0.8207, 0.6868, 0.4362], ["N", 0.0984, 0.88, 0.8159], ["N", 0.3456, 0.663, 0.8571], ["Al", 0.414, 0.1303, 0.459], ["O", 0.8933, 0.9156, 0.7859], ["Al", 0.1993, 0.0955, 0.3932], ["Al", 0.4771, 0.8275, 0.8228], ["N", 0.8329, 0.7174, 0.3684], ["Al", 0.0897, 0.3672, 0.5637], ["Al", 0.7711, 0.0392, 0.7694], ["Al", 0.5649, 0.5157, 0.6799], ["O", 0.0697, 0.5177, 0.7088], ["Al", 0.3896, 0.5573, 0.8146], ["O", 0.3995, 0.711, 0.3901], ["O", 0.0625, 0.4471, 0.265], ["Al", 0.9061, 0.754, 0.7897], ["O", 0.649, 0.6611, 0.4513], ["N", 0.0086, 0.9269, 0.6663], ["N", 0.3722, 0.5038, 0.466], ["Al", 0.5512, 0.063, 0.6876], ["Al", 0.5059, 0.1341, 0.8465], ["Al", 0.1987, 0.4115, 0.4358], ["Al", 0.3563, 0.8499, 0.4822], ["Al", 0.5023, 0.8952, 0.4031], ["Al", 0.6415, 0.7559, 0.601], ["N", 0.2917, 0.1414, 0.6331], ["Al", 0.9174, 0.2515, 0.4868], ["O", 0.0879, 0.182, 0.6396], ["Al", 0.9451, 0.5381, 0.7435], ["O", 0.412, 0.9479, 0.8132], ["Al", 0.9589, 0.8463, 0.5412], ["Al", 0.3257, 0.0102, 0.5846], ["Al", 0.2259, 0.6636, 0.3956], ["Al", 0.5992, 0.1068, 0.5905], ["Al", 0.4897, 0.6755, 0.4419], ["Al", 0.2956, 0.0925, 0.7041], ["N", 0.4866, 0.1816, 0.7014], ["N", 0.945, 0.6928, 0.7326], ["Al", 0.1264, 0.879, 0.4476], ["Al", 0.1596, 0.1824, 0.511], ["N", 0.6272, 0.9942, 0.5541], ["Al", 0.5278, 0.4805, 0.4597], ["Al", 0.1458, 0.7677, 0.5725], ["Al", 0.418, 0.1397, 0.3029], ["N", 0.6374, 0.9944, 0.3621], ["N", 0.0028, 0.0358, 0.5418], ["Al", 0.8057, 0.3292, 0.7971], ["Al", 0.6561, 0.6292, 0.3418], ["N", 0.3592, 0.6963, 0.6877], ["N", 0.4593, 0.6759, 0.5805], ["N", 0.8893, 0.1263, 0.9045], ["N", 0.101, 0.4981, 0.4176], ["Al", 0.2611, 0.2942, 0.6253], ["Al", 0.4826, 0.253, 0.635], ["O", 0.6393, 0.7612, 0.3182], ["O", 0.9223, 0.2239, 0.5601], ["Al", 0.3953, 0.5012, 0.5385], ["N", 0.1362, 0.7292, 0.6401], ["Al", 0.9105, 0.4746, 0.5548], ["Al", 0.0763, 0.0304, 0.7993], ["O", 0.1978, 0.3338, 0.3781], ["N", 0.5163, 0.7075, 0.7786], ["O", 0.9628, 0.4888, 0.8058], ["Al", 0.9326, 0.2584, 0.2848], ["N", 0.19, 0.7536, 0.4501], ["Al", 0.352, 0.5774, 0.6372], ["N", 0.0332, 0.7315, 0.2788], ["Al", 0.6904, 0.7794, 0.8105], ["Al", 0.5996, 0.4716, 0.809], ["N", 0.6436, 0.7068, 0.6719], ["Al", 0.1047, 0.9109, 0.2538], ["O", 0.198, 0.6944, 0.3342], ["Al", 0.3058, 0.8247, 0.6709], ["Al", 0.055, 0.5849, 0.2948], ["N", 0.7056, 0.1768, 0.6461], ["N", 0.1388, 0.9116, 0.3795], ["N", 0.6394, 0.4258, 0.6368], ["N", 0.1351, 0.1906, 0.8369], ["N", 0.8966, 0.247, 0.3523], ["Al", 0.7472, 0.3899, 0.4653], ["Al", 0.0513, 0.5836, 0.4733], ["N", 0.5073, 0.8232, 0.4699], ["O", 0.0842, 0.4097, 0.8741], ["N", 0.7406, 0.417, 0.5349], ["N", 0.7881, 0.3762, 0.7277], ["N", 0.2471, 0.9125, 0.7175], ["Al", 0.7337, 0.0794, 0.8654], ["Al", 0.5304, 0.4277, 0.2619], ["N", 0.0085, 0.051, 0.3959], ["N", 0.5452, 0.3159, 0.4554], ["Al", 0.988, 0.0585, 0.2613], ["Al", 0.7149, 0.3628, 0.2978], ["Al", 0.0246, 0.1994, 0.3625], ["O", 0.8695, 0.5578, 0.447], ["O", 0.9802, 0.9271, 0.2973], ["N", 0.6696, 0.9232, 0.8298], ["N", 0.1809, 0.1429, 0.7418], ["N", 0.3871, 0.4443, 0.6567], ["N", 0.6283, 0.9666, 0.7174], ["Al", 0.0756, 0.5508, 0.6457], ["Al", 0.0359, 0.0888, 0.6966], ["Al", 0.3106, 0.2511, 0.861], ["N", 0.0678, 0.0135, 0.211], ["O", 0.5513, 0.4868, 0.3852], ["Al", 0.7147, 0.1735, 0.3775], ["N", 0.4871, 0.172, 0.5681], ["N", 0.8447, 0.1931, 0.8116], ["N", 0.796, 0.7263, 0.583], ["O", 0.1727, 0.4927, 0.6139], ["N", 0.2382, 0.094, 0.4644], ["O", 0.2079, 0.6907, 0.7831], ["N", 0.0835, 0.2221, 0.2934], ["Al", 0.2326, 0.5906, 0.7364], ["N", 0.8942, 0.4869, 0.3309], ["H", 0.1487, 0.0899, 0.1939], ["H", 0.5187, 0.2301, 0.2191], ["H", 0.7315, 0.2134, 0.2358], ["H", 0.1466, 0.4539, 0.2548], ["H", 0.1086, 0.8811, 0.8541], ["H", 0.898, 0.1816, 0.9355], ["H", 0.3467, 0.6552, 0.8951], ["H", 0.9044, 0.0504, 0.9159]]}, "definitions": "The barrier for holes is the channel's valence edge less the insulator's, and that for electrons is the insulator's conduction edge less the channel's. By our own rule, the glass's valence edge passes over one filled level for every 20 anions, which in oxides usually puts it 0.2 to 0.7 eV under the highest, and with nitrogen can put it further. Its conduction edge passes over up to as many empty levels that are spread over fewer than ten atoms.", "run_times": ["r²SCAN and HSE06 on the channel in our DFT code, 2 runs (3 to 12 atoms): 10 to 58 s each on 16 vCPUs (AMD EPYC).", "melt, quench and vibrations of the glass with PET-MAD, 6 runs (135 atoms): 2,981 to 3,969 s each on 4 vCPUs (AMD EPYC).", "r²SCAN relaxation of the glass in our DFT code, 6 runs (135 atoms): 101 to 313 s each on 16 vCPUs (AMD EPYC, Intel Xeon).", "levels of the glass in our DFT code, once with HSE06 and twice with dielectric-dependent PBE0, 6 runs (135 atoms): 125 to 267 s each on 16 vCPUs (AMD EPYC).", "melt and quench of the film with PET-MAD, 16 runs (176 atoms): 951 to 3,625 s each on 4 vCPUs (AMD EPYC, Intel Xeon).", "relaxation of the sheet on the film with PET-MAD and D3, 16 runs (212 atoms): 435 to 797 s each on 4 vCPUs (AMD EPYC).", "r²SCAN+rVV10 relaxation of the stack in our DFT code, 16 runs (212 atoms): 73 to 247 s each on 16 vCPUs (AMD EPYC, Intel Xeon)."]}